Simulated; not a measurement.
{"subject": "Diffusion of one Ir adatom on bare AlN(10-10)", "series": ["Adatoms on bare AlN(10-10), in which the adatom changes", "Ir adatoms on bare faces of compounds and semiconductors, in which the substrate changes"], "substrate": "The cell has Al₄₈N₄₈ and one adatom, in 10.56 × 9.95 Å at 118°, and is 24.4 Å high. The slab was cut from the bulk crystal, with 4 bilayers and a bare, relaxed back. The lowest 2 are held. Its lattice constants are r²SCAN+rVV10's. The clean slab was relaxed in each semilocal method, also from one random shake, which found nothing lower by over 0.02 eV.", "method": {"r²SCAN+rVV10": "Plane-wave PAW in the DFT code, with a cutoff of 570 eV (the middle of a smooth one), 2 × 2 k-points centred on Γ, Gaussian smearing of 0.01 eV extrapolated to zero, and a dipole correction. Spin is collinear, with a free moment. Each site and saddle is converged to 0.03 eV/Å on DFT's own forces, and each saddle's DFT curvature along its path is negative or nearly zero, unless a doubt says otherwise. Forces had an SCF tolerance of 1e-6 eV an atom, which is looser than the default. Each energy had the default, and the program's search for lower electronic states.", "rev-vdW-DF2": "Converged in the same way in the same cell, with a cutoff of 510 eV. Its points began at r²SCAN+rVV10's, and it had no search of its own for other sites or paths.", "PBEsol": "Converged in the same way in the same cell, with a cutoff of 510 eV. Its points began at r²SCAN+rVV10's, and it had no search of its own for other sites or paths.", "HSE06+D3(BJ)": "Single points on r²SCAN+rVV10's structures, at 510 eV, with the search for lower electronic states. D3 has its published weights, under which its coefficients can jump along a path, so the barriers are HSE06's without it. Only each route's highest saddle was repeated.", "search": "The learned potential PET-MAD-S v1.6.0 and then PET-OMat-S v1.0.0, corrected to this case's 51 r²SCAN+rVV10 points, proposed the structures. From 14 unlike places it found 4 sites and traced 9 paths between sites. Exchange with the surface's atoms isn't covered. Every energy here is DFT's, but which sites a saddle joins, and the stability of each point in other directions, rest on that corrected potential. Routes that stop at a minimum beneath the surface weren't sought.", "left_out": "The energies have no zero-point or thermal part, and no spin–orbit coupling. The cell is neutral, and the surface has no defects but those named."}, "known_errors": ["Against 87 measured barriers on flat faces, mostly of metals, r²SCAN+rVV10's median error is 26% (0.08 eV), more often too high than too low, which misses our mark of 20%. Between cases that share an adatom or a substrate and differ by over 0.1 eV, it has the right order in 169 of 186 pairs, with a mean error of 47% of the mean difference. The measurements have errors too, and those of different laboratories sometimes differ severalfold. Only 9 of them aren't on metals (Ge(001), Si(001), TiO2(110), graphene), and there the median error is 31% (0.09 eV), or 26% in PBEsol.", "Against 26 measured adsorption energies of metal atoms, nearly all on metals, r²SCAN+rVV10's median error is 26% (0.53 eV; always guessing the measured median gives 15%), and it binds too strongly in 21. That misses our mark of 10%.", "A harder search from other starts, begun on another potential, was made for 19 random cases of this sort (4 slower ones, on the less symmetric faces above all, had not ended, and may do worse). It changed 1 of 18 barriers by over 0.03 eV (+0.12 eV), and 3 more had a value in only one of the searches. Rearranged structures are only met by chance, and it met one over 0.1 eV below the usual search's lowest in 4 of those cases. In one its lowest site was 0.1 eV (3%) lower.", "Thicker or wider slabs of this sort weren't tried with an adatom."], "meanings": "An adsorption energy is from the clean slab and the free atom, and is negative where the atom binds. A barrier for hopping is the highest saddle on the lowest route that was found from the adatom's lowest site to a copy of it, less that site's energy. A structure counts as rearranged, and not as a site, if an atom of the slab has left its place, or if the adatom lies over 2 Å below where it would touch the slab from above (by covalent radii).", "doubts": ["Some of these results are doubtful; see the notes after them."], "energies_eV": {"barrier for hopping, in the easiest direction": {"r²SCAN+rVV10": 0.349, "rev-vdW-DF2": 0.391, "PBEsol": 0.559, "HSE06": 0.254}, "barrier for hopping, in any other direction": {"r²SCAN+rVV10": 1.406, "rev-vdW-DF2": 1.568, "PBEsol": 1.846, "HSE06": 1.582}, "adsorption energy": {"r²SCAN+rVV10": -3.841, "rev-vdW-DF2": -4.045, "PBEsol": -4.518, "HSE06+D3(BJ)": -3.74}}, "agreement_between_methods": ["The barrier for hopping spans 0.305 eV among these 4 methods, or 79% of their mean size.", "The adsorption energy spans 0.778 eV among these 4 methods, or 19% of their mean size.", "They agree on the sign of each energy that more than one of them gives."], "rates_per_second": {"about": "At 25, 100, 250 and 400 °C, for crossing one copy of that saddle from the site that its barrier counts from, by transition-state theory with no tunnelling or recrossing. Every method takes r²SCAN+rVV10's prefactors, which treat the adatom alone, on a held slab, as a quantum harmonic oscillator. The prefactors haven't been checked against measurements, and an error of 0.1 eV in a barrier changes a rate 49-fold at 25 °C and 5.6-fold at 400 °C.", "hopping, in the easiest direction": {"prefactor": "2.7e12, 2.7e12, 2.7e12, 2.7e12 (from vibrations of 2.2, 3.0 and 4.8 THz at the site, and 2.6 and 4.7 THz across the saddle)", "r²SCAN+rVV10": "3.4e6, 5.1e7, 1.2e9, 6.5e9", "rev-vdW-DF2": "6.6e5, 1.4e7, 4.5e8, 3.1e9", "PBEsol": "9.5e2, 7.5e4, 1.1e7, 1.7e8", "HSE06": "1.4e8, 9.9e8, 9.5e9, 3.3e10", "fastest_over_slowest": "1.4e5, 1.3e4, 8.7e2, 1.9e2"}, "hopping, in any other direction": {"prefactor": "4.2e12, 4.2e12, 4.1e12, 4.1e12 (from vibrations of 2.2, 3.0 and 4.8 THz at the site, and 2.4 and 3.3 THz across the saddle)", "r²SCAN+rVV10": "7.2e-12, 4.3e-7, 1.2e-1, 1.2e2", "rev-vdW-DF2": "1.3e-14, 2.8e-9, 3.3e-3, 7.5e0", "PBEsol": "2.6e-19, 4.9e-13, 6.8e-6, 6.2e-2", "HSE06": "7.6e-15, 1.8e-9, 2.4e-3, 5.9e0", "fastest_over_slowest": "2.7e7, 8.8e5, 1.7e4, 2.0e3"}}, "routes_in_r²SCAN+rVV10": {"barrier for hopping, in the easiest direction": "The route runs along [1-210]. On the corrected potential the route has 3 moves, of 0.4, 1.4 and 1.4 Å, and advances by (-2.7, -1.5) Å.", "barrier for hopping, in any other direction": "The route runs across [1-210]. On the corrected potential the route has 2 moves, of 2.6 and 2.4 Å, and advances by (2.3, -4.4) Å."}, "sites_and_saddles_in_r²SCAN+rVV10": {"lowest site": {"nearest_neighbours_A": "1 N at 2.06, 1 N at 2.35, 1 Al at 2.41, 1 Al at 2.57, 1 Al at 2.69", "height_over_the_clean_slab's_outermost_atom_A": 1.5, "most_displaced_atom_of_the_slab": "Al, by 0.24 Å", "adatom's_Bader_charge_e": -0.53, "adatom's_Hirshfeld_moment_muB": 0.85, "cell's_moment_muB": 1.0, "highest_filled_and_lowest_empty_level_at_the_sampled_k_points_from_the_vacuum_eV": {"r²SCAN+rVV10": [-4.81, -3.39], "HSE06+D3(BJ)": [-5.06, -2.93]}, "atoms_around_the_adatom_A": "Ir 0.00 0.00 0.00; N 0.87 1.06 -1.54; N -1.78 -0.30 -1.51; Al 1.76 -0.60 -1.54; Al -0.85 -1.87 -1.55; Al -0.75 0.93 -2.41; N 0.75 -1.85 -2.47; Al 2.02 2.35 -2.23; N -1.61 2.59 -2.37; Al -3.45 -0.57 -2.25; N 3.45 -0.35 -2.30"}, "saddle of the hop in the easiest direction": {"energy_over_the_lowest_site_eV": 0.349, "nearest_neighbours_A": "1 N at 1.99, 1 Al at 2.34", "height_over_the_clean_slab's_outermost_atom_A": 1.81, "most_displaced_atom_of_the_slab": "Al, by 0.25 Å", "adatom's_Bader_charge_e": -0.42, "adatom's_Hirshfeld_moment_muB": 0.95, "cell's_moment_muB": 1.0, "highest_filled_and_lowest_empty_level_at_the_sampled_k_points_from_the_vacuum_eV": {"r²SCAN+rVV10": [-4.52, -3.47], "HSE06+D3(BJ)": [-5.01, -2.75]}, "adatom's_rough_share_of_the_motion_along_the_path": 0.88, "atoms_around_the_adatom_A": "Ir 0.00 0.00 0.00; N -0.65 0.26 -1.87; Al 0.25 -1.43 -1.83; Al 0.45 1.54 -2.65; N 2.05 1.72 -1.81; Al 2.84 0.14 -1.95; Al -2.34 0.03 -2.59; N 1.88 -1.23 -2.70; N -0.86 -2.68 -2.65; N -3.41 -1.21 -1.80; N -0.48 3.18 -2.66"}, "saddle of the hop in another direction": {"energy_over_the_lowest_site_eV": 1.406, "nearest_neighbours_A": "2 Al at 2.46", "height_over_the_clean_slab's_outermost_atom_A": 1.76, "most_displaced_atom_of_the_slab": "Al, by 0.10 Å", "adatom's_Bader_charge_e": -0.52, "adatom's_Hirshfeld_moment_muB": 2.33, "cell's_moment_muB": 3.0, "highest_filled_and_lowest_empty_level_at_the_sampled_k_points_from_the_vacuum_eV": {"r²SCAN+rVV10": [-5.53, -4.58], "HSE06+D3(BJ)": [-5.72, -3.99]}, "adatom's_rough_share_of_the_motion_along_the_path": 0.96, "atoms_around_the_adatom_A": "Ir 0.00 0.00 0.00; Al -1.55 -0.39 -1.86; Al 1.19 1.07 -1.86; N 0.15 -0.28 -2.65; N 0.34 2.65 -1.79; N -2.39 1.19 -1.79; Al 1.04 -1.95 -2.53; N -0.05 -3.19 -1.75; N 2.68 -1.73 -1.75; Al -1.30 2.44 -2.55; N -2.60 -1.73 -2.59; N 2.89 1.19 -2.59"}, "other site 1": {"energy_over_the_lowest_site_eV": 0.055, "nearest_neighbours_A": "1 N at 1.91, 1 Al at 2.47", "height_over_the_clean_slab's_outermost_atom_A": 1.6, "most_displaced_atom_of_the_slab": "Al, by 0.31 Å", "adatom's_Bader_charge_e": -0.43, "adatom's_Hirshfeld_moment_muB": 0.89, "cell's_moment_muB": 1.0, "highest_filled_and_lowest_empty_level_at_the_sampled_k_points_from_the_vacuum_eV": {"r²SCAN+rVV10": [-5.05, -3.78]}, "atoms_around_the_adatom_A": "Ir 0.00 0.00 0.00; N 0.54 -1.04 -1.51; Al -0.92 1.71 -1.52; Al 1.66 0.30 -2.40; Al -1.19 -1.22 -2.40; N 0.73 1.92 -2.49; N -2.02 0.45 -2.49; Al 1.41 -2.65 -1.74; N 3.28 0.42 -1.61; N -2.20 -2.50 -1.61; N -1.78 3.32 -1.58; Al 1.74 3.27 -1.80; Al -3.70 0.36 -1.81"}, "other site 2": {"energy_over_the_lowest_site_eV": 0.276, "nearest_neighbours_A": "1 N at 1.93, 1 Al at 2.32", "height_over_the_clean_slab's_outermost_atom_A": 1.83, "most_displaced_atom_of_the_slab": "Al, by 0.28 Å", "adatom's_Bader_charge_e": -0.44, "adatom's_Hirshfeld_moment_muB": 0.93, "cell's_moment_muB": 1.0, "highest_filled_and_lowest_empty_level_at_the_sampled_k_points_from_the_vacuum_eV": {"r²SCAN+rVV10": [-4.53, -3.43]}, "atoms_around_the_adatom_A": "Ir 0.00 0.00 0.00; N -0.24 0.45 -1.86; Al 0.67 -1.26 -1.83; Al 0.88 1.73 -2.63; Al -1.93 0.23 -2.63; N 2.49 1.93 -1.84; N -2.99 -1.00 -1.84; N 2.30 -1.02 -2.69; N -0.44 -2.48 -2.69; Al 3.30 0.36 -2.00; Al -2.13 -2.54 -2.00"}}, "clean_surface": {"band_edges_on_a_Γ_centred_2x2_mesh_from_the_vacuum_eV": {"r²SCAN+rVV10": [-5.83, -2.68], "HSE06+D3(BJ)": [-6.3, -2.43]}, "the_same_at_the_k_points_of_the_adatom's_runs,_which_can_miss_the_edges": {"r²SCAN+rVV10": [-5.83, -2.68], "HSE06+D3(BJ)": [-6.3, -2.43]}}, "free_atom": {"moment_muB": {"r²SCAN+rVV10": 3.0, "rev-vdW-DF2": 3.0, "PBEsol": 3.0, "HSE06+D3(BJ)": 3.0}}, "notes_on_the_results": {"doubts": ["In r²SCAN+rVV10, rev-vdW-DF2, PBEsol and HSE06+D3(BJ) the spin differs between a site and its saddle. The barrier assumes that it changes freely, and a crossing of the two states elsewhere on the path could lie higher."]}, "run_times": ["r²SCAN+rVV10 relaxation of a clean slab (96 atoms): 56 s on 16 vCPUs (AMD EPYC).", "search for sites and paths on the learned potential PET-MAD-S v1.6.0 (97 atoms): 219 s on 8 vCPUs (AMD EPYC).", "r²SCAN+rVV10 single points that steer the search in the DFT code, 9 runs (97 atoms): 84 to 335 s each on 16 vCPUs (AMD EPYC, AMD EPYC 9755, Intel Xeon).", "search for sites and paths on the learned potential PET-OMat-S v1.0.0, corrected to the DFT points so far, 5 runs (97 atoms): 203 to 402 s each on 8 vCPUs (AMD EPYC).", "r²SCAN+rVV10 points that settle a minimum, and its search for lower states, in the DFT code, 4 runs (97 atoms): 222 to 832 s each on 16 vCPUs (AMD EPYC, Intel Xeon).", "r²SCAN+rVV10 points that settle a saddle, and its search for lower states, in the DFT code, 3 runs (97 atoms): 458 to 1,116 s each on 16 vCPUs (Intel Xeon).", "r²SCAN+rVV10 single point of a clean slab, with the search for lower states, in the DFT code (96 atoms): 49 s on 16 vCPUs (AMD EPYC).", "r²SCAN+rVV10 states of a free atom in the DFT code (1 atoms): 242 s on 8 vCPUs (AMD EPYC).", "r²SCAN+rVV10 single point of a clean slab, for its band edges, in the DFT code (96 atoms): 10 s on one H200.", "r²SCAN+rVV10 single points for the adatom's vibrations in the DFT code, 3 runs (97 atoms): 168 to 558 s each on 16 vCPUs (AMD EPYC, AMD EPYC 9755).", "rev-vdW-DF2 relaxation of a clean slab, 2 runs (96 atoms): 24 to 69 s each on 16 vCPUs (AMD EPYC).", "rev-vdW-DF2 single point of a clean slab, with the search for lower states, in the DFT code (96 atoms): 47 s on 16 vCPUs (AMD EPYC).", "rev-vdW-DF2 states of a free atom in the DFT code (1 atoms): 81 s on 8 vCPUs (AMD EPYC).", "rev-vdW-DF2 points that settle a saddle, and its search for lower states, in the DFT code, 2 runs (97 atoms): 216 to 279 s each on 16 vCPUs (AMD EPYC, Intel Xeon).", "rev-vdW-DF2 points that settle a minimum, and its search for lower states, in the DFT code, 3 runs (97 atoms): 239 to 351 s each on 16 vCPUs (AMD EPYC 9755, Intel Xeon).", "PBEsol relaxation of a clean slab, 2 runs (96 atoms): 17 to 50 s each on 16 vCPUs (AMD EPYC).", "PBEsol single point of a clean slab, with the search for lower states, in the DFT code (96 atoms): 44 s on 16 vCPUs (AMD EPYC).", "PBEsol states of a free atom in the DFT code (1 atoms): 33 s on 8 vCPUs (AMD EPYC).", "PBEsol points that settle a saddle, and its search for lower states, in the DFT code, 2 runs (97 atoms): 241 to 513 s each on 16 vCPUs (Intel Xeon).", "PBEsol points that settle a minimum, and its search for lower states, in the DFT code, 3 runs (97 atoms): 118 to 175 s each on 16 vCPUs (AMD EPYC, AMD EPYC 9755, Intel Xeon).", "HSE06+D3(BJ) single point of a clean slab, with the search for lower states, in the DFT code (96 atoms): 28 s on one H100.", "HSE06+D3(BJ) states of a free atom in the DFT code (1 atoms): 86 s on 8 vCPUs (AMD EPYC).", "HSE06+D3(BJ) single point of a clean slab, for its band edges, in the DFT code (96 atoms): 8 s on one H100.", "HSE06+D3(BJ) single points, with the search for lower states, in the DFT code (97 atoms): 3,145 s on 32 vCPUs (AMD EPYC 9755)."]}